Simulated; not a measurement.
{"formula": "Co3(PO4)2", "space_group": "P2_1/c", "property": "lattice thermal conductivity", "of": {"temperature_K": 600}, "method": {"name": "the phonons' Boltzmann equation with three-phonon, four-phonon and isotope scattering but none by spins, and wave-like tunnelling between branches, on forces from r²SCAN+U", "program": "The DFT code, phono3py 4.13 and FourPhonon 1.3, with our own scripts for the force constants", "known_error": "In our test of r²SCAN near 300 K on 7 crystals with such strongly damped phonons, it was typically a factor of 1.4 from the measured value, and mostly too low. None of those was a metal or a magnet, or held hydrogen."}, "notes": ["The crystal is taken as perfectly ordered, and any mixing of its elements on one kind of site, as in a solid solution, would usually lower the conductivity, and greatly if their masses differ widely.", "The conductivity is a mean over directions, for the perfect lattice as it is at 0 K, whether or not that survives to this temperature.", "The force constants were fitted to the forces in 70 randomly displaced supercells, with Born charges found by perturbation theory with PBEsol+U, on the crystal as relaxed in that, with a U of 3.32 eV on Co.", "The strongest bonds set the cubic forces' share, which says little of a loosely held atom.", "The carriers' medians are weighted by the heat that each mode carries, and that of the free path needn't be the product of the other two. These medians follow whichever modes still carry the heat, so more scattering can raise them.", "Branches are counted from the lowest at each wavevector.", "The phonons' mesh has 189 wavevectors, and a listed mode's share of the heat is that of all its equivalent wavevectors together. The modes nearest Γ also stand for the longer waves that the mesh misses, so their shares, and those of the lowest frequencies, depend on the mesh.", "Tunnelling between branches is in the conductivity, and is left out of the shares of the heat and of the medians.", "An element's sites are numbered in the order in which the structure lists them.", "The heat capacity and the diffusivity too are the vibrations' alone.", "Wavevectors q are in the reciprocal axes of the conventional cell.", "The remaining notes are on the crystal's structure and ground state.", "In our tests on oxides, the gap in r²SCAN with a U missed measured ones by 0.5 eV on average, and was about as often too wide as too narrow.", "r²SCAN+U can choose the wrong magnetic order, or give one to a crystal that really has none."], "caution": "Some of these results are doubtful; see the notes after them.", "structure": {"cell": {"a": 5.942, "b": 4.758, "c": 10.297, "beta": 91.35}, "sites": [["Co", "2a", 0, 0, 0], ["Co", "4e", 0.2636, 0.0166, 0.7253], ["P", "4e", 0.2428, 0.5718, 0.9034], ["O", "4e", 0.0302, 0.7237, 0.8403], ["O", "4e", 0.2251, 0.2509, 0.8974], ["O", "4e", 0.25, 0.6854, 0.043], ["O", "4e", 0.4354, 0.6833, 0.8204]], "relaxed_in": "r²SCAN+U (U = 2.3 eV on Co)", "starting_structure": "a calculated one from the Materials Project"}, "values": {"conductivity_W_per_m_K": 2.4, "conductivity_by_axis_W_per_m_K": {"a": 2.2, "b": 2.8, "c": 2.1}, "principal_conductivities_W_per_m_K": [1.7, 2.5, 2.8], "isotopically_pure_conductivity_W_per_m_K": 2.4, "conductivity_in_100_nm_grains_W_per_m_K": 2.1, "conductivity_by_axis_within_one_100_nm_grain_W_per_m_K": {"a": 1.9, "b": 2.4, "c": 1.9}, "frequency_below_which_heat_is_carried_in_100_nm_grains_cm-1": {"50%": 72, "90%": 214}, "percent_of_heat_by_the_lowest_three_branches_in_100_nm_grains": 62, "lattice_thermal_diffusivity_mm2_per_s": 0.73, "isochoric_heat_capacity_MJ_per_m3_K": 3.25, "heat_carriers": {"median_free_path_nm": 10, "median_speed_km_per_s": 3.0, "median_lifetime_ps": 2.8, "percent_of_heat_capacity_that_carries_half_the_heat": 0.74}, "frequency_below_which_heat_is_carried_cm-1": {"50%": 68, "90%": 195}, "percent_of_heat_by_frequency_cm-1": {"0 to 50": 32, "50 to 100": 42, "100 to 150": 12, "150 to 200": 5, "200 to 250": 3, "250 to 300": 1, "300 to 350": 1, "over 350": 4}, "percent_of_heat_by_branch": {"1": 25, "2": 25, "3": 16, "4": 9, "5": 4, "6": 1, "7 to 78": 19}, "modes_that_carry_the_most_heat": [{"branch": 3, "at": "q = (0, 1/9, 0)", "equivalent_wavevectors": 2, "frequency_cm-1": 53, "speed_km_per_s": 6.5, "lifetime_ps": 8.7, "percent_of_heat": 4.7}, {"branch": 2, "at": "q = (1/7, 1/9, 0)", "equivalent_wavevectors": 4, "frequency_cm-1": 42, "speed_km_per_s": 3.7, "lifetime_ps": 9.5, "percent_of_heat": 3.1}, {"branch": 1, "at": "q = (0, 1/9, 0)", "equivalent_wavevectors": 2, "frequency_cm-1": 23, "speed_km_per_s": 3.0, "lifetime_ps": 26, "percent_of_heat": 3.0}, {"branch": 2, "at": "q = (0, 1/9, 1/3)", "equivalent_wavevectors": 4, "frequency_cm-1": 46, "speed_km_per_s": 3.4, "lifetime_ps": 8.2, "percent_of_heat": 2.8}, {"branch": 3, "at": "q = (1/7, 0, 0)", "equivalent_wavevectors": 2, "frequency_cm-1": 49, "speed_km_per_s": 6.2, "lifetime_ps": 5.1, "percent_of_heat": 2.7}, {"branch": 1, "at": "q = (1/7, 0, 0)", "equivalent_wavevectors": 2, "frequency_cm-1": 26, "speed_km_per_s": 3.2, "lifetime_ps": 18, "percent_of_heat": 2.5}, {"branch": 2, "at": "q = (1/7, 0, 0)", "equivalent_wavevectors": 2, "frequency_cm-1": 26, "speed_km_per_s": 3.5, "lifetime_ps": 14, "percent_of_heat": 2.3}, {"branch": 3, "at": "q = (1/7, 1/9, 0)", "equivalent_wavevectors": 4, "frequency_cm-1": 69, "speed_km_per_s": 5.9, "lifetime_ps": 2.8, "percent_of_heat": 2.3}], "heat_capacity_weighted_anharmonic_linewidth_percent_of_frequency": 4.7, "cubic_forces_at_classical_thermal_displacements_percent_of_harmonic": 19, "four_phonon_percent_of_heat_carrying_phonons_scattering": 14, "tunnelling_percent_of_conductivity": 25}, "ground_state": {"method": "r²SCAN+U", "program": "dft", "energy_above_hull_meV_per_atom": 5, "magnetic_order": "ferrimagnetic", "kind_of_order_is_decided_in_this_method": false}, "notes_on_the_results": {"notes": ["Those differ slightly, which adds to the error of any difference between the runs, and can by itself fail a check.", "The direction of the lowest principal value lies 43° from the normal to a and b.", "The forces are those of the ferrimagnetic state that was calculated, at 0 K. Its spins or orbitals then have less symmetry than the crystal, so the fit averages the force constants over their domains, and misses the harmonic forces by 0.7%. Heat that the spins carry is left out, and so is their scattering of phonons. That scattering would lower the lattice's part, above all where the spins are disordered. In our test at 300 K, MnF₂, MnO and MnTe, and NiO and Fe₂O₃ with a U, came out at 0.7 to 1.4 times their measured conductivities, but Cr₂O₃ at 3.4 times.", "The conductivity would be 14% higher without four-phonon scattering, and unchanged in the relaxation-time approximation.", "Our own correction for the longest sound waves, which phono3py's mesh samples poorly, gives 12% of the conductivity.", "The grains' walls are taken to scatter every phonon. The conductivity in grains includes 0.59 W/(m K) of tunnelling, which was calculated again with the walls' scattering added to the modes' widths. The values by axis within one grain include tunnelling.", "Tunnelling isn't calculated again for the mean values without four-phonon scattering and with one isotope of each element, but is held at 0.59 W/(m K).", "By the fitted force constants, the lowest optical mode at Γ is 82 cm⁻¹, moving the atoms mostly along a, with 51% of its kinetic energy on Co (31% on Co1 and 19% on Co2), 32% on O and 18% on P; and the lowest mode of the waves that double the cell, at q = (0, 0, 1/2), is 51 cm⁻¹, moving the atoms mostly along a, with 51% of its kinetic energy on Co (33% on Co2 and 18% on Co1), 32% on O and 17% on P. A mode can be low because its atoms are heavy, so these shares needn't show which atom is held most loosely.", "At 600 K its phonons are strongly damped. Heat then also shifts their frequencies, which is left out, and can change the value by a third or more.", "A separate calculation of its harmonic spectrum, by frozen waves, found no imaginary mode at its own wavevectors.", "The remaining notes are on the crystal's structure and ground state.", "The crystal lies 5 meV per atom above another structure of this formula, a measured one (COD 1536087) in space group P2_1/c too but with its atoms arranged differently.", "The magnetic order is undecided, since the lowest states are too close to rank with confidence.", "The gap depends on the order: in r²SCAN+U and on the same k-points, another state, with opposed spins and no net moment, has a gap that is 0.09 eV wider."]}, "run_times": {"this_property": ["Drawing of randomly displaced supercells: 3 s on 4 vCPUs (Intel Xeon).", "r²SCAN+U single point, 73 runs (spin-polarised): from 38 s (104 atoms, 2 k-points) to 6.8 min (130 atoms, 3 k-points) on 16 vCPUs, summing to 2.5 h.", "r²SCAN+U single point, with its SCF unconverged (130 atoms, 3 k-points, spin-polarised): 16 min on 16 vCPUs (AMD EPYC).", "r²SCAN+U single point (130 atoms, 3 k-points, spin-polarised): 13 min on 32 vCPUs (Intel Xeon).", "PBEsol+U single point, 2 runs (26 atoms, 36 k-points, spin-polarised): 37 to 39 s each on 4 vCPUs (AMD EPYC).", "PBEsol+U single point (26 atoms, 128 k-points, spin-polarised): 31 s on 16 vCPUs (AMD EPYC).", "PBEsol+U search for the lowest filling of the orbitals (26 atoms, 8 k-points, spin-polarised, light settings): 73 s on 4 vCPUs (AMD EPYC).", "PBEsol+U relaxation (26 atoms, 36 k-points, spin-polarised, 6 steps): 29 s on 16 vCPUs (AMD EPYC).", "PBEsol+U single point with band energies, 2 runs (26 atoms, 128 k-points, spin-polarised): 36 s (bands at 19 k-points) and 54 s (bands at 93 k-points) on 16 vCPUs (AMD EPYC).", "PBEsol+U DFPT permittivity and Born charges with their ground state (26 atoms, 60 k-points, 240-point k-mesh for the field's response in a reduced basis, spin-polarised): 9.8 min on 16 vCPUs (AMD EPYC).", "phono3py and FourPhonon, phonon Boltzmann transport with three-phonon scattering and randomly sampled four-phonon processes, after a fit of force constants to given forces (26 atoms, 189 three-phonon q-points): 8.8 min on 16 vCPUs (Intel Xeon).", "Together these used 57 vCPU-hours."]}}